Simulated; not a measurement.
{"formula": "V6ZnAl5", "space_group": "Immm", "property": "surface energy and work function", "of": {"face": "(1 2 3)", "termination": "V6ZnAl5, with V6ZnAl5 at 2.23 Å beneath it as cut"}, "method": {"name": "r²SCAN on a slab", "program": "dft", "known_error": "In our r²SCAN tests on four faces of Fe and Ni, work functions were 0.25 to 1.0 eV too low, and Fe's mean surface energy matched measurement; other magnets' are untested."}, "notes": ["The slab was started in the crystal's magnetic order, and no other was tried at the face.", "The surface stress is rough: in our test on one face of a metal, it went from 0.8 to 1.9 N/m with the mesh and the thickness.", "The moments are sizes, for each element's outermost atoms, however deep those lie. Each is within a sphere whose radius is about 0.4 of its atom's shortest bond, so a change in that bond at the face changes the value by that alone.", "The cut breaks 25.5 V–Al (2.65 to 2.90 Å), 7.6 V–V (2.68 to 2.71 Å), 5.1 Al–Al (2.73 Å), 5.1 V–Zn (2.71 to 2.93 Å) and 2.5 Zn–Al (2.64 Å) bonds per nm², for the two new faces together.", "The slab is bare and stoichiometric. A learned potential (PET-OMat) chose its cut and starting positions, from which r²SCAN relaxed it. A reconstruction may have been missed, and no other thickness was tried.", "The remaining notes are on the crystal's structure and ground state.", "r²SCAN can give a metal moments that are too large, or that the real one lacks, and can choose the wrong order.", "r²SCAN's large moments on V made several metals' volumes over 5% too large in our tests."], "structure": {"cell": {"a": 4.102, "b": 8.071, "c": 10.557}, "sites": [["V", "4g", 0, 0.2595, 0], ["V", "8l", 0, 0.2458, 0.332], ["Zn", "2b", 0, 0.5, 0.5], ["Al", "2c", 0.5, 0.5, 0], ["Al", "4i", 0, 0, 0.1581], ["Al", "4j", 0.5, 0, 0.3287]], "relaxed_in": "r²SCAN", "starting_structure": "a calculated one from the Alexandria database", "slab": {"atoms": 60, "thickness_A": 11.1, "surface_cell": {"a": 6.95, "b": 11.51, "gamma": 101.3}}}, "values": {"surface_energy_J_per_m2": 1.77, "work_function_eV": 4.62, "tensile_surface_stress_averaged_over_directions_N_per_m": 1.4, "outer_atoms_move_out_from_slab_middle_A": {"Al": 0.15, "V": -0.13, "Zn": 0.05}, "moment_within_spheres_of_topmost_atoms_μB": {"V": 2.01}, "their_moment_within_spheres_in_the_crystal_μB": {"V": 1.75}}, "ground_state": {"method": "r²SCAN", "program": "dft", "energy_above_hull_meV_per_atom": 10, "magnetic_order": "antiferromagnetic"}, "run_times": {"this_property": ["The learned potential PET-OMat, first guess at the structure, which DFT may not use (12 atoms): 8 s on 4 vCPUs (AMD EPYC).", "The learned potential PET-OMat, screening and relaxations of candidate slabs, 3 runs (at most 96 atoms): from 21 s (1 face) to 3.7 min (14 faces) on 16 vCPUs (AMD EPYC), summing to 4.8 min.", "r²SCAN relaxation in a fixed cell, 4 runs (spin-polarised, cell with vacuum): from 30 s (24 atoms, 45 k-points, 5 steps) to 12 min (60 atoms, 24 k-points, 5 steps) on 16 vCPUs, summing to 28 min.", "r²SCAN single point, 8 runs (spin-polarised): from 32 s (24 atoms, 98 k-points, cell with vacuum) to 10 min (48 atoms, 56 k-points, cell with vacuum) on 16 vCPUs, summing to 38 min.", "Together these used 19 vCPU-hours.", "These runs were for 4 cuts of its faces together."]}}